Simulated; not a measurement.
{"formula": "YNiGa2", "space_group": "Cmcm", "property": "dilute substitutional solute", "of": {"solute": "Ir"}, "method": {"name": "r²SCAN supercell, relaxed in a fixed cell and corrected for its strain", "program": "dft", "known_error": "In pure non-magnetic metals, plain r²SCAN missed 22 measured heats of solution by 0.13 eV on average and up to 0.5, 32 changes of volume by 0.6 Å³ and up to 3.8, with transition metals' the worst, and 18 bindings with a vacancy by 0.07 eV and up to 0.2, and all three heats at saturation were 0.3 to 0.7 eV too high; no compound was checked."}, "notes": ["One atom of Ir took the place of one of Ni or Ga or Y in a supercell of 48 atoms that repeats every 10.2 Å, and the atoms were relaxed in the fixed cell. Each of three unlike sites was calculated.", "The remaining notes are on the crystal's structure and ground state.", "A real form can lie above another if it is made at high pressure or temperature. DFT can also misrank two forms, as r²SCAN puts rutile above anatase, and hcp Co above bcc."], "caution": "Some of these results are doubtful; see the notes after them.", "structure": {"cell": {"a": 4.063, "b": 10.183, "c": 6.628}, "sites": [["Y", "4c", 0, 0.0684, 0.25], ["Ni", "4c", 0, 0.7879, 0.25], ["Ga", "8f", 0, 0.3504, 0.0551]], "relaxed_in": "r²SCAN", "starting_structure": "a measured one from the Crystallography Open Database"}, "values": {"replaces": "Ni", "heat_of_solution_from_its_element_eV": -0.98, "chemical_potential_of_the_replaced_atom_for_that_heat_from_its_element_eV": -0.46, "heat_of_solution_at_saturation_eV": 0.11, "change_of_volume_Å3_per_solute_atom": 5.6}, "ground_state": {"method": "r²SCAN", "program": "dft", "energy_above_hull_meV_per_atom": 14, "magnetic_order": "none"}, "notes_on_the_results": {"notes": ["Its heat of solution on Ni is −0.98 eV, counted from fcc Ir (space group Fm-3m), so dissolving it gives off heat. That is for the growth of the host that favours the solute most, with a chemical potential, counted from the element at 0 K, of −0.46 eV for Ni, in equilibrium with solid YGa₂ from the Materials Project. The heat would be −0.20 eV on Ga and 1.45 eV on Y, in the growth that favours each. So those differences needn't be site preferences. The Ir prefers the site of Ni to that of Ga by 0.90 eV where the host is grown poorest in Ni, the site of Ni to that of Ga by 0.64 eV where it is poorest in Ga, and the site of Ni to that of Ga by 1.11 eV where it is poorest in Y. At saturation the heat on Ni is 0.11 eV, with chemical potentials, counted from the elements at 0 K, of −1.08 eV for Ir and −0.46 eV for Ni, in equilibrium with solid Y₂Ir₃Ga₅ from Alexandria, solid Y₆Ir₅Ga₇ (structure by analogy) and solid YGa₂ from the Materials Project. That heat depends on how stable solid Y₂Ir₃Ga₅ and solid Y₆Ir₅Ga₇ really are, for which only a predicted structure was used. The higher the heat at saturation, the less dissolves.", "With the Ir on Ni, relaxing moves the nearest atoms: 6 Ga by 0.07 Å outwards; 1 Y by 0.04 Å outwards. The Ir stays on the site, and as nearest neighbours has 6 Ga at 2.55 Å and 3 Y at 2.88 to 3.03 Å. By the cell's stress and the host's bulk modulus, each atom of Ir would swell the crystal by 5.6 Å³, or 33% of a mean atom's volume. The Ir has next to no moment.", "On Ga the Ir would change the volume by −1.1 Å³, and has 3 Ni at 2.59 to 2.62 Å, 4 Ga at 2.61 to 2.99 Å and 4 Y at 2.87 to 3.09 Å. On Y it would change the volume by −11.3 Å³, ends 0.70 Å off the site, and has 5 Ga at 2.52 to 2.95 Å, 1 Ni at 2.79 Å and 1 Y at 2.91 Å.", "No site between the atoms was calculated. Each cell was relaxed again after the Ir had been pushed 0.3 Å off its place, so that no symmetry could hold it. That lowered the cell's energy by 0.04 eV for the lone Ir on Y, and the results above are for that form. A lower form may still have been missed. Zero-point motion and the entropy of vibrations are left out.", "The remaining notes are on the crystal's structure and ground state.", "The crystal lies 14 meV per atom above another structure of this formula, one built by analogy with a form of SmNiGa₂, in space group Cmmm."]}, "run_times": {"this_property": ["Choice of a supercell: 3 s on 16 vCPUs (AMD EPYC).", "r²SCAN single point, 11 runs: from 27 s (8 atoms, 1,152 k-points) to 4.2 min (48 atoms, 192 k-points) on 16 vCPUs (AMD EPYC), summing to 16 min.", "r²SCAN relaxation in a fixed cell, 10 runs (48 atoms, 3×3×3 k-mesh): from 34 s (4 steps) to 2.0 min (8 steps) on 16 vCPUs (AMD EPYC), summing to 11 min.", "Together these used 7.3 vCPU-hours.", "Its runs, timed or not, include those on the perfect crystal, but not any shared ones behind its elements' energies and its competing phases."]}}